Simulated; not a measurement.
{"formula": "ScMnRu2", "space_group": "P4/mmm", "property": "magnetic ground state among collinear orders", "method": {"name": "r²SCAN", "program": "dft", "known_error": "On metals of V to Ni other than oxides and halides in our tests, it told rightly whether a magnet has a net moment or is an antiferromagnet in 82 of 96, made strong magnets' net moments 14% too large on average, and gave moments to 13 of 22 that have no magnetic order. Its competing phases and elements may have used any of our builds. Put on one zero, their energies agreed within 0.13 meV per atom in nine of ten, but about one magnetic run in fifty ended in another state."}, "notes": ["The moments are spins alone, and a site's is that within a sphere whose radius is about 0.4 of its atom's shortest bond.", "The polarisation is averaged over about 0.1 eV.", "Moments that are too large can reverse the polarisation's sign, as they do in iron.", "In our tests r²SCAN made most magnetic metals' net moments too large, a few by over half. A weak moment can be several times too large, and even a large one may not be real."], "caution": "Some of these results are doubtful; see the notes after them.", "values": {"magnetic_order": "ferromagnetic", "kind_of_order_is_decided_in_this_method": false, "net_moment_μB_per_formula_unit": 2.96, "magnetisation_T": 0.58, "site_moments_μB": {"Mn": 3.56, "Ru": -0.26}, "spin_polarisation_at_fermi_level_percent": 28, "list_of_orders": [{"order": "parallel spins", "energy_meV_per_magnetic_atom": 0}, {"order": "spins opposed in all of the Mn–Mn pairs at 3.14 Å and all at 4.34 Å", "energy_meV_per_magnetic_atom": 4.8}, {"order": "spins opposed in none of the Mn–Mn pairs at 3.14 Å and 1/4 at 4.34 Å", "energy_meV_per_magnetic_atom": 12.9}, {"order": "spins opposed in none of the Mn–Mn pairs at 3.14 Å and half at 4.34 Å", "energy_meV_per_magnetic_atom": 28}]}, "structure": {"cell": {"a": 4.341, "c": 3.139}, "sites": [["Sc", "1a", 0, 0, 0], ["Mn", "1c", 0.5, 0.5, 0], ["Ru", "2e", 0, 0.5, 0.5]], "relaxed_in": "r²SCAN", "starting_structure": "a calculated one from the Alexandria database"}, "ground_state": {"method": "r²SCAN", "program": "dft", "energy_above_hull_meV_per_atom": 19}, "notes_on_the_results": {"notes": ["By their coarse meshes of k-points, the list's energies can be several meV off.", "The magnetic order is undecided, since the lowest states are too close to rank with confidence. One of them has opposed spins and no net moment, and the values are for another. The opposed moments on Ru are too small to count in the order's name, and over 0.5 μB they would make it ferrimagnetic.", "This is the lowest state found from ten collinear starts. The list's distances and energies, per Mn, are from rougher runs with fewer k-points, on the structure relaxed from parallel spins. With the two compared states relaxed and with the full k-points, the best other state lies 2.4 meV per Mn higher. The list leaves out further states, from +40 up."]}}